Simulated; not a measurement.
{"material": "amorphous SiO₂/largely crystalline HfO₂ with an oxide layer of 50% Ce and 50% Zr", "family": "dipole layers between amorphous silica and largely crystalline hafnia", "design": {"dopant": "Ce", "codopant": "Zr", "share": 50}, "added_cations_1e14_per_cm2": {"Ce": 3.63, "Zr": 3.63}, "method": "Learned potentials made this structure. NEP89 quenched the two films, and PET-MAD relaxed them, and then, with every mass set to 25 u, melted the middle of the stack at 5000 K, held it at 3200 K for 4.5 ps, cooled it to 1400 K in 9 ps and then to 100 K, and relaxed it. r²SCAN at 500 eV (PAW, Γ point, dipole correction) then relaxed it for up to 12 steps, towards 0.12 eV/Å. Atoms tagged 0 stayed where the potentials put them, and those tagged 2 moved as one body. The undoped stacks' and crystalline oxides' values were calculated beforehand in the DFT code, with the same PAW files. A threshold shift is the vacuum step of a blank, which is the same stack with a layer of HfO₂, less this stack's.", "check_against_measurements": "This method missed its check: for six elements, differences between mean shifts were 0.32 V off, where 0.25 was allowed and predicting no change gives 0.44. That supports a large change's direction, and not its size. The other quantities are unchecked. No measured shift was compared for Ce. No measured shift was compared for Zr.", "limits": "There is no silicon channel, gate metal or fixed charge, and the layer was put at the interface by hand. The potentials have no explicit long-range electrostatics. PET-MAD's energies favour large dipoles more than r²SCAN's do, so it probably exaggerates differences between layers. The slab's free faces can set its gap. The melt's height is fixed by an assumed volume for each oxide, which the added thickness mostly repeats.", "note": "This is one small glass. Its step scatters from glass to glass by 0.6 to 1.2 V, depending on the layer, so only the mean of many is a prediction. A state's shares are as the DFT code divides it among the atoms, and another division would give other shares.", "zero_of_the_shifts": "The blank only adds HfO₂ to HfO₂, which should shift nothing, yet its vacuum step lies 0.26 ± 0.05 V from that of the stack with no layer, for an unknown cause. So the zero of these shifts is unsure by about that much, and those from the blank were mostly more negative than the measured ones.", "threshold_shift_of_all_cells_V": {"mean": -0.404, "standard_error": 0.06, "cells": 124, "mean_from_the_stack_with_no_layer": -0.144}, "r2SCAN": {"vacuum_step_hafnia_less_silica_eV": -1.999, "slab_gap_eV": 1.569, "highest_filled_state_shares": {"O": 0.94, "Si": 0.0, "Hf": 0.03, "Zr": 0.02, "Ce": 0.01}, "lowest_empty_state_shares": {"O": 0.04, "Si": 0.0, "Hf": 0.0, "Zr": 0.0, "Ce": 0.96}, "threshold_shift_V": 1.115, "largest_force_left_eV_per_angstrom": 0.824, "dopants": {"Ce": {"effective_coordination_number": 5.37, "oxygen_bond_angstrom": 2.253, "share_of_its_oxygens_on_Si": 0.19, "share_of_its_oxygens_on_Hf": 0.71}, "Zr": {"effective_coordination_number": 5.07, "oxygen_bond_angstrom": 2.066, "share_of_its_oxygens_on_Si": 0.17, "share_of_its_oxygens_on_Hf": 0.67}}, "Si_O_Si_bridges": 43, "oxygens_on_one_Si": 10, "O_O_bonds": 0}, "structure_from_the_learned_potentials": {"cell_angstrom": [10.5, 10.5, 29.0], "elements": "O Si O O O O Si O O O Si O O Si O O Si Si Si O O Si O O O Si Si O Si O O O Si O O Si Si O O Si O Si O Si O O O O Si Si O O Si O O Si O O Si O O O O O O O Si O O O Si O O O Hf O O O O O Hf O O Hf O O Hf O O O Hf O O O Hf O O O Hf O Hf O O O O O O O O O O O Hf O O Hf Hf Hf O O Hf O O Hf Hf Hf Hf Hf Hf Hf O O O Hf Hf Hf O O O O O O Hf O Zr Ce Ce O O O O Zr Zr Ce O O Zr O O Ce O O O O O O O O", "tags": "010010001011001101110100101100110100100110001000000100100001011101101111112212221112112212212112212111222112122222112122222121222111111121111212111111111111111111111111", "positions_angstrom": [[7.891, 5.193, 6.242], [9.363, 1.802, 10.247], [6.822, 0.282, 7.971], [1.609, 0.13, 7.922], [1.837, 1.529, 10.206], [0.536, 1.276, 5.8], [8.693, 3.921, 6.906], [8.406, 7.182, 7.943], [3.249, 8.979, 11.786], [0.491, 7.145, 7.835], [8.927, 4.632, 10.072], [7.824, 1.799, 9.77], [2.058, 3.404, 5.292], [9.74, 7.282, 8.882], [9.723, 6.07, 9.991], [6.95, 8.946, 9.989], [4.563, 2.6, 8.18], [1.896, 8.17, 12.387], [2.699, 5.402, 11.343], [7.616, 4.817, 11.021], [5.439, 8.671, 7.675], [9.818, 9.422, 11.153], [3.94, 5.146, 5.153], [1.858, 6.798, 5.562], [2.848, 5.547, 9.74], [4.308, 0.776, 5.852], [5.371, 3.295, 15.3], [0.683, 9.091, 11.907], [6.03, 9.64, 8.825], [7.02, 7.79, 5.769], [6.179, 9.945, 12.305], [3.65, 1.653, 12.187], [7.302, 1.797, 8.238], [9.83, 8.702, 9.681], [4.41, 7.724, 5.407], [0.564, 7.515, 6.239], [7.017, 8.726, 11.641], [9.622, 7.086, 5.611], [4.414, 2.258, 5.103], [2.994, 2.43, 10.94], [9.656, 0.55, 11.211], [1.221, 1.483, 8.724], [6.127, 2.892, 8.278], [3.434, 6.524, 5.889], [3.962, 5.583, 12.351], [3.928, 3.719, 7.226], [5.436, 10.142, 5.494], [4.317, 1.161, 7.443], [8.194, 6.815, 6.362], [3.628, 3.622, 5.637], [8.135, 2.38, 6.954], [1.734, 6.666, 11.769], [0.884, 2.815, 6.221], [3.536, 6.479, 7.499], [10.123, 1.458, 8.867], [1.424, 10.497, 6.3], [8.848, 4.271, 8.466], [2.868, 0.084, 5.564], [5.616, 8.594, 6.058], [9.713, 3.324, 10.735], [0.703, 9.109, 5.981], [3.664, 3.41, 15.417], [2.297, 3.821, 11.476], [4.68, 10.078, 9.708], [10.112, 3.799, 6.132], [4.008, 2.703, 9.692], [3.368, 6.879, 9.019], [1.507, 2.741, 7.737], [4.612, 7.431, 9.972], [8.597, 8.842, 12.029], [3.778, 8.846, 10.247], [2.55, 8.305, 9.278], [4.667, 8.935, 14.436], [3.413, 8.837, 19.793], [10.171, 0.661, 22.368], [8.423, 10.044, 22.081], [10.348, 6.631, 15.759], [6.671, 9.722, 23.892], [8.422, 7.321, 21.889], [8.418, 2.071, 21.881], [10.371, 4.984, 18.307], [5.618, 4.392, 14.068], [8.529, 8.744, 18.225], [4.92, 8.575, 23.47], [2.814, 0.522, 16.059], [3.136, 1.099, 20.204], [1.419, 8.577, 23.473], [1.419, 4.798, 22.083], [4.779, 4.137, 19.306], [4.92, 10.046, 22.078], [8.42, 3.322, 23.467], [6.561, 9.119, 16.669], [8.421, 4.796, 22.081], [10.23, 9.243, 16.402], [8.482, 7.404, 19.802], [3.171, 2.03, 23.837], [3.175, 7.281, 23.846], [1.683, 4.22, 19.482], [6.67, 5.91, 22.372], [5.164, 6.49, 18.035], [10.161, 10.036, 18.4], [3.147, 2.458, 18.189], [4.918, 4.797, 22.082], [6.667, 7.282, 23.84], [6.669, 2.03, 23.835], [5.928, 3.939, 16.686], [7.01, 3.26, 19.273], [4.916, 7.322, 21.886], [3.186, 6.291, 20.202], [4.918, 2.071, 21.881], [10.166, 2.029, 23.84], [1.42, 10.046, 22.08], [3.17, 0.661, 22.366], [1.417, 7.324, 21.891], [10.239, 8.654, 19.96], [8.473, 2.057, 19.795], [8.422, 8.574, 23.472], [4.935, 2.156, 19.658], [3.169, 9.723, 23.893], [1.416, 2.074, 21.883], [4.919, 3.322, 23.467], [10.172, 9.721, 23.896], [10.167, 7.279, 23.849], [1.625, 7.761, 19.791], [10.17, 5.912, 22.375], [1.401, 2.273, 19.67], [1.418, 3.324, 23.469], [6.672, 0.659, 22.365], [3.169, 5.912, 22.374], [7.007, 5.424, 12.825], [1.516, 9.227, 18.267], [8.65, 5.08, 13.782], [10.252, 0.868, 20.218], [6.578, 4.955, 18.327], [4.885, 7.489, 19.824], [3.131, 0.016, 17.99], [6.669, 4.47, 23.895], [6.7, 6.102, 20.227], [6.555, 8.668, 19.775], [10.064, 6.08, 20.182], [1.381, 6.592, 18.142], [10.169, 4.469, 23.897], [6.822, 10.081, 18.395], [3.168, 4.47, 23.897], [1.851, 2.293, 16.199], [4.69, 0.277, 13.557], [8.492, 7.695, 16.148], [3.731, 8.78, 17.134], [1.343, 4.232, 16.924], [9.942, 3.298, 19.342], [3.508, 6.409, 15.769], [5.102, 7.83, 15.991], [3.355, 5.134, 14.24], [1.577, 8.046, 16.092], [1.004, 1.21, 17.936], [1.48, 4.983, 14.129], [10.176, 4.507, 15.026], [0.368, 2.569, 15.014], [1.957, 8.16, 13.992], [3.17, 4.886, 18.098], [6.811, 6.788, 15.38], [9.263, 4.305, 16.775], [5.091, 0.653, 18.235], [6.636, 7.272, 12.272], [5.698, 1.795, 14.854], [8.443, 0.798, 18.218], [6.652, 0.914, 20.244], [8.334, 6.149, 18.168]]}, "structure_after_r2SCAN": {"cell_angstrom": [10.5, 10.5, 29.0], "elements": "O Si O O O O Si O O O Si O O Si O O Si Si Si O O Si O O O Si Si O Si O O O Si O O Si Si O O Si O Si O Si O O O O Si Si O O Si O O Si O O Si O O O O O O O Si O O O Si O O O Hf O O O O O Hf O O Hf O O Hf O O O Hf O O O Hf O O O Hf O Hf O O O O O O O O O O O Hf O O Hf Hf Hf O O Hf O O Hf Hf Hf Hf Hf Hf Hf O O O Hf Hf Hf O O O O O O Hf O Zr Ce Ce O O O O Zr Zr Ce O O Zr O O Ce O O O O O O O O", "tags": "010010001011001101110100101100110100100110001000000100100001011101101111112212221112112212212112212111222112122222112122222121222111111121111212111111111111111111111111", "positions_angstrom": [[7.891, 5.193, 6.242], [9.374, 1.808, 10.228], [6.822, 0.282, 7.971], [1.609, 0.13, 7.922], [1.83, 1.509, 10.21], [0.536, 1.276, 5.8], [8.693, 3.921, 6.906], [8.406, 7.182, 7.943], [3.268, 8.944, 11.745], [0.491, 7.145, 7.835], [9.01, 4.628, 10.053], [7.832, 1.827, 9.767], [2.058, 3.404, 5.292], [9.74, 7.282, 8.882], [9.797, 6.071, 9.978], [6.958, 8.928, 9.963], [4.563, 2.6, 8.18], [1.884, 8.139, 12.233], [2.659, 5.368, 11.249], [7.763, 4.817, 11.054], [5.439, 8.671, 7.675], [9.802, 9.439, 11.101], [3.94, 5.146, 5.153], [1.858, 6.798, 5.562], [2.753, 5.514, 9.652], [4.308, 0.776, 5.852], [5.721, 3.094, 14.952], [0.694, 9.112, 11.815], [6.03, 9.64, 8.825], [7.02, 7.79, 5.769], [6.15, 9.792, 12.308], [3.633, 1.616, 12.205], [7.302, 1.797, 8.238], [9.799, 8.725, 9.637], [4.41, 7.724, 5.407], [0.564, 7.515, 6.239], [7.038, 8.639, 11.59], [9.622, 7.086, 5.611], [4.414, 2.258, 5.103], [2.998, 2.388, 10.939], [9.625, 0.555, 11.209], [1.221, 1.483, 8.724], [6.127, 2.892, 8.278], [3.434, 6.524, 5.889], [4.001, 5.599, 12.131], [3.928, 3.719, 7.226], [5.436, 10.142, 5.494], [4.317, 1.161, 7.443], [8.194, 6.815, 6.362], [3.628, 3.622, 5.637], [8.135, 2.38, 6.954], [1.696, 6.633, 11.671], [0.884, 2.815, 6.221], [3.536, 6.479, 7.499], [10.122, 1.426, 8.855], [1.424, 10.497, 6.3], [8.848, 4.271, 8.466], [2.868, 0.084, 5.564], [5.616, 8.594, 6.058], [9.81, 3.312, 10.682], [0.703, 9.109, 5.981], [4.032, 3.219, 15.103], [2.313, 3.79, 11.477], [4.686, 10.071, 9.71], [10.112, 3.799, 6.132], [4.013, 2.673, 9.7], [3.324, 6.862, 9.001], [1.507, 2.741, 7.737], [4.59, 7.399, 9.933], [8.614, 8.811, 11.995], [3.786, 8.822, 10.2], [2.529, 8.305, 9.269], [4.58, 8.714, 14.487], [3.934, 8.734, 19.702], [10.83, 0.548, 21.887], [9.082, 9.932, 21.6], [10.817, 6.286, 15.831], [7.33, 9.61, 23.412], [9.081, 7.208, 21.408], [9.078, 1.958, 21.4], [10.875, 4.973, 17.861], [5.914, 4.239, 13.758], [9.137, 8.707, 17.792], [5.579, 8.462, 22.989], [3.391, 0.281, 15.752], [3.81, 0.972, 19.708], [2.079, 8.464, 22.992], [2.078, 4.685, 21.602], [5.433, 4.007, 18.849], [5.579, 9.933, 21.597], [9.079, 3.209, 22.986], [7.281, 8.987, 16.113], [9.08, 4.683, 21.6], [10.882, 9.021, 16.029], [9.042, 7.359, 19.35], [3.831, 1.917, 23.356], [3.834, 7.168, 23.365], [2.364, 4.135, 19.099], [7.33, 5.797, 21.891], [5.888, 6.282, 17.532], [10.812, 9.912, 17.982], [3.667, 2.341, 17.739], [5.577, 4.684, 21.601], [7.326, 7.169, 23.36], [7.328, 1.917, 23.354], [6.373, 3.704, 16.297], [7.637, 3.157, 18.902], [5.576, 7.209, 21.405], [3.87, 6.151, 19.692], [5.577, 1.958, 21.4], [10.826, 1.916, 23.359], [2.079, 9.934, 21.6], [3.829, 0.548, 21.885], [2.076, 7.211, 21.41], [10.88, 8.547, 19.506], [9.153, 1.957, 19.313], [9.081, 8.461, 22.991], [5.67, 2.082, 19.24], [3.828, 9.61, 23.412], [2.076, 1.961, 21.402], [5.578, 3.209, 22.986], [10.831, 9.608, 23.416], [10.827, 7.166, 23.368], [2.268, 7.65, 19.397], [10.829, 5.799, 21.894], [2.031, 2.207, 19.233], [2.078, 3.211, 22.988], [7.331, 0.546, 21.884], [3.828, 5.799, 21.893], [7.35, 5.457, 12.896], [2.215, 9.106, 17.824], [9.115, 4.973, 13.657], [10.883, 0.752, 19.76], [7.339, 4.778, 17.765], [5.481, 7.426, 19.285], [3.843, -0.077, 17.721], [7.328, 4.357, 23.414], [7.333, 6.019, 19.74], [7.142, 8.599, 19.257], [10.667, 5.996, 19.69], [2.082, 6.465, 17.714], [10.829, 4.356, 23.416], [7.458, 10.01, 17.869], [3.827, 4.357, 23.416], [2.29, 2.091, 15.864], [4.679, 0.139, 13.529], [9.137, 7.606, 15.734], [4.788, 8.614, 17.311], [1.671, 3.959, 16.586], [10.604, 3.236, 18.956], [4.004, 6.243, 15.515], [5.717, 7.634, 15.722], [3.678, 4.986, 13.971], [2.252, 7.819, 15.865], [1.557, 1.078, 17.533], [1.804, 4.948, 14.015], [10.541, 4.246, 14.858], [0.784, 2.355, 14.679], [1.922, 8.092, 13.84], [3.805, 4.709, 17.699], [7.317, 6.634, 14.851], [9.414, 4.093, 16.616], [5.78, 0.681, 17.735], [6.688, 7.178, 12.165], [6.055, 1.602, 14.508], [9.098, 0.707, 17.728], [7.332, 0.787, 19.759], [8.908, 6.193, 17.701]]}, "run_times": ["melt and quench of 2 cells with the learned potential PET-MAD, 64 runs (168 atoms): 3,961 to 6,236 s each on 4 vCPUs (AMD EPYC, Intel Xeon).", "r²SCAN relaxation, 126 runs (168 atoms): 419 to 7,261 s each on 16 vCPUs (AMD EPYC, Intel Xeon).", "HSE06 single point, 4 runs (168 atoms): 572 to 2,660 s each on 16 vCPUs (AMD EPYC, Intel Xeon).", "r²SCAN relaxation, with no result as it passed its time limit: 21,604 s on 16 vCPUs (AMD EPYC)."]}